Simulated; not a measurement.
{"formula": "Sn2P5O15", "space_group": "Pc", "property": "Bader charges", "method": {"name": "r²SCAN, with Bader's analysis of the density", "program": "our DFT code", "known_error": "In our tests on over 100 crystals, our DFT code's and VASP's mean charges of an element differed by 0.01 e in the median, and by about 0.3 e at most, in perchlorates, where our DFT code's match a calculation with all the electrons."}, "notes": ["Sites are numbered by element in the order of the structure's list, and are given only where an element's atoms differ by 0.05 e or more.", "A Bader charge is not an oxidation state: in a salt it's usually smaller, and in an alloy it also counts how the atoms share the space.", "Our own script averages the atoms' charges, and gives any maximum of the density on a bond between two like atoms of a non-metal or metalloid to those atoms.", "The values leave out spin–orbit coupling.", "The remaining notes are on the crystal's structure and ground state.", "r²SCAN can choose the wrong magnetic order, or give one to a crystal that really has none."], "caution": "The crystal's structure or ground state is in some doubt; see the notes after the results.", "structure": {"cell": {"a": 5.369, "b": 9.286, "c": 13.532, "beta": 113.55}, "sites": [["Sn", "2a", 0, 0.2095, 0], ["Sn", "2a", 0.067, 0.2133, 0.3436], ["P", "2a", 0.0349, 0.4883, 0.174], ["P", "2a", 0.3449, 0.2993, 0.8379], ["P", "2a", 0.5424, 0.032, 0.7795], ["P", "2a", 0.6292, 0.0226, 0.5793], ["P", "2a", 0.7337, 0.3066, 0.5019], ["O", "2a", 0.1215, 0.4041, 0.0988], ["O", "2a", 0.1187, 0.3034, 0.8758], ["O", "2a", 0.2907, 0.4131, 0.7437], ["O", "2a", 0.3218, 0.1521, 0.7737], ["O", "2a", 0.3408, 0.0117, 0.5013], ["O", "2a", 0.4135, 0.1106, 0.2507], ["O", "2a", 0.4395, 0.3291, 0.4343], ["O", "2a", 0.6501, 0.0878, 0.6919], ["O", "2a", 0.6289, 0.3228, 0.9198], ["O", "2a", 0.7898, 0.1467, 0.5486], ["O", "2a", 0.7773, 0.048, 0.8871], ["O", "2a", 0.8025, 0.1109, 0.0991], ["O", "2a", 0.8039, 0.3989, 0.6094], ["O", "2a", 0.9371, 0.3354, 0.4555], ["O", "2a", 0.9355, 0.4106, 0.2471]], "relaxed_in": "r²SCAN", "starting_structure": "a calculated one from the Materials Project"}, "values": {"mean_charges_e": {"Sn": 1.88, "P": 3.88, "O": -1.54}, "charges_of_unlike_sites_e": {"Sn1": 2.17, "Sn2": 1.6, "O1": -1.49, "O2": -1.5, "O3": -1.59, "O4": -1.6, "O5": -1.53, "O6": -1.54, "O7": -1.52, "O8": -1.6, "O9": -1.51, "O10": -1.61, "O11": -1.53, "O12": -1.51, "O13": -1.6, "O14": -1.51, "O15": -1.51}, "mean_basin_volumes_Å3": {"Sn": 18.2, "P": 2.9, "O": 16.5}}, "ground_state": {"method": "r²SCAN", "program": "our DFT code", "energy_above_hull_meV_per_atom": 67, "magnetic_order": "antiferromagnetic"}, "notes_on_the_results": {"notes": ["The basins leave out 3% of the cell, where the density is under 0.001 electrons per bohr³.", "The remaining notes are on the crystal's structure and ground state.", "Where a spin is spread over several atoms, as here, the gap in r²SCAN was typically about half of HSE06's in our tests.", "By the formula's charges, its Sn has a partly filled s shell, so in the real crystal those ions may split into two valences, and have no moments. In our tests the lowest forms of BaBiO₃, SrBiO₃ and BiO₂ had two Bi sites and no moments."]}, "run_times": {"this_property": ["Our DFT code, r²SCAN single point with Bader charges (44 atoms, 60 k-points, spin-polarised): 3.0 min on 16 vCPUs (AMD EPYC)."]}}